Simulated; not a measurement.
{"formula": "Sr5V3O12F", "space_group": "P6_3/m", "property": "point defect", "of": {"defect": "Cr on V's site"}, "method": {"name": "r²SCAN supercell at one k-point, searched from several starting structures in PBEsol, corrected for its size, and set against HSE06's band edges", "program": "VASP 6.6.1, with our DFT code for the band edges and the permittivity, and pydefect 0.10.1 for the correction", "known_error": "Twenty-nine levels of Ti to Cu, nearly all in tetrahedral semiconductors, were 0.2 eV from measured ones on average, but both in gaps of over 3.5 eV were 0.8 too high; formation energies were 0.5 eV off for Schottky and Frenkel pairs, nearly all in halides, and a like calculation of neutral oxygen vacancies was 0.8 eV off."}, "notes": ["Charges from +1 to −1 were calculated, in a supercell of 84 atoms whose images lie 10.0 Å apart. There, at one mean-value k-point, away from Γ, VASP relaxed 15 defect structures with PBEsol, and then, with r²SCAN, the best at each charge that the defect held. A relaxation stops, often at its first step in the second functional, once it is predicted to gain under 4 meV more in the first or 8 meV in the second, and that gain is counted. One that runs out of steps may have up to 50 meV left. The size correction (after Kumagai and Oba) uses a static permittivity of 8.3 to 10.6 by axis.", "Only the nearest neighbours are listed, so longer bonds may be left out.", "The remaining notes are on the crystal's structure and ground state.", "In our tests on thirteen oxides of pentavalent V, the gap in r²SCAN was from 13% narrower than the measured one to 30% wider, and more often wider."], "caution": "Some of these results are doubtful; see the notes after them.", "structure": {"cell": {"a": 10.008, "c": 7.43}, "sites": [["Sr", "4f", "1/3", "2/3", 0.0011], ["Sr", "6h", 0.0097, 0.2494, 0.25], ["V", "6h", 0.3991, 0.3678, 0.25], ["O", "6h", 0.1656, 0.6825, 0.25], ["O", "6h", 0.5297, 0.1268, 0.25], ["O", "12i", 0.0918, 0.3411, 0.5675], ["F", "2a", 0, 0, 0.25]], "relaxed_in": "r²SCAN", "starting_structure": "a calculated one from the Materials Project"}, "values": {"stable_charges": null, "transition_levels": null}, "ground_state": {"method": "r²SCAN", "program": "our DFT code", "energy_above_hull_meV_per_atom": 0, "magnetic_order": "none"}, "notes_on_the_results": {"notes": ["The band edges are HSE06's, by our DFT code, 5.7 eV apart. Aligned by the mean electrostatic potential, HSE06's valence-band top lies 0.70 eV below r²SCAN's, and its conduction-band bottom 0.58 eV above r²SCAN's, whose gap is 4.38 eV with the supercell's settings. Unless it is said below, a deep level stays put while those edges move, so its depth changes by that edge's shift.", "The defect's levels aren't settled, since at a charge of +1 and 0 a run didn't finish or didn't settle.", "The study goes on without counting those runs of the defect, so none of the numbers below is settled. As the Fermi level rises through the gap, the defect's charge goes from +1 to 0, then −1. (+1/0) lies 3.00 eV above the valence-band top and 2.66 eV below the conduction-band bottom. (0/−1) lies 4.03 eV above the valence-band top and 1.63 eV below the conduction-band bottom.", "At a charge of +1, it has 4 O at 1.65 Å, where V had 4 O at 1.71 Å. At a charge of 0, with one unpaired electron and 95% of the atoms' spin on one Cr, it has 4 O at 1.70 Å, where V had 4 O at 1.71 Å. At a charge of −1, with two unpaired electrons and 93% of the atoms' spin on one Cr, it has 4 O at 1.76 Å, where V had 4 O at 1.71 Å.", "Formation energy, not settled: −0.43 eV with the Fermi level in mid-gap (−3.26 eV at the valence-band top and −1.89 eV at the conduction-band bottom), under the conditions of growth that favour the defect most, with chemical potentials, counted from the elements at 0 K, of −2.86 eV for Cr and −5.58 eV for V, in equilibrium with solid Sr₅Cr₃O₁₂F from the Materials Project. Where the energy is below zero, the defect would form until it had moved the Fermi level.", "At a charge of 0 the defect can capture a hole from the valence-band top, which frees 3.00 eV. Its luminescence isn't settled, since its levels aren't, so these numbers are only for information. The atoms then move, by 2.5 amu^½ Å in mass-weighted distance, and give 1.02 eV to phonons, so the emission peaks at 1.98 eV. Of that relaxation, 0.34 eV is the correction for the cell's size, mostly for the ions' polarisation beyond it. The motion and its forces are only those within the cell. By the forces that set off that motion, the phonons' mean energy is 79 meV, and so the Huang–Rhys factor is 13. That makes the band 0.67 eV wide at half its height in the cold, and 0.70 eV at 300 K. The two states' parabolas cross 0.97 eV up, which is the classical barrier to capture without light. Any error in HSE06's gap passes into these energies.", "At a charge of +1 and 0 at least one starting structure didn't settle, or rearranged the whole cell, and is left out. Where Cr has a partly filled d or f shell, its levels are less sure, since r²SCAN misplaces such a shell."]}, "run_times": {"this_property": ["Our DFT code, r²SCAN single point (42 atoms, 3×3×3 k-mesh): 19 s on 4 vCPUs (AMD EPYC).", "Our DFT code, HSE06 single point with band energies (42 atoms, 12 k-points, bands at 6 k-points): 4.7 min on 16 vCPUs (AMD EPYC).", "Our DFT code, r²SCAN single point with band energies (42 atoms, 36 k-points, bands at 4 k-points): 13 s on 16 vCPUs (AMD EPYC).", "Our DFT code, r²SCAN DFPT Γ-point phonons, permittivity and Born charges with their ground state (42 atoms, 3×3×3 k-mesh, further k-points of its own for the field's response): 3.0 min on 16 vCPUs (AMD EPYC).", "pydefect, finite-size charge corrections, 14 runs: 2 to 3 s each on 4 vCPUs (AMD EPYC), summing to 34 s.", "Its runs, timed or not, include those on the perfect crystal, and any on an element, but not those behind its hull of competing phases."]}}